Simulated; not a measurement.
{"material": "amorphous SiO₂/largely crystalline HfO₂ with an oxide layer of 50% Dy and 50% Nb", "family": "dipole layers between amorphous silica and largely crystalline hafnia", "design": {"dopant": "Dy", "codopant": "Nb", "share": 50}, "added_cations_1e14_per_cm2": {"Dy": 3.63, "Nb": 3.63}, "method": "Learned potentials made this structure. NEP89 quenched the two films, and PET-MAD relaxed them, and then, with every mass set to 25 u, melted the middle of the stack at 5000 K, held it at 3200 K for 4.5 ps, cooled it to 1400 K in 9 ps and then to 100 K, and relaxed it. r²SCAN in our DFT code at 500 eV (PAW, Γ point, dipole correction) then relaxed it for up to 12 steps, towards 0.12 eV/Å. Atoms tagged 0 stayed where the potentials put them, and those tagged 2 moved as one body. The undoped stacks' and crystalline oxides' values were calculated beforehand in our DFT code, with the same PAW files. A threshold shift is the vacuum step of a blank, which is the same stack with a layer of HfO₂, less this stack's. The learned potential is poor for open 4f shells, so it melted Y in place of Dy, and only the DFT relaxation tells the two apart. There Dy is trivalent, with its 4f electrons held in the core, so their levels are left out of the gap.", "check_against_measurements": "This method missed its check: for six elements, differences between mean shifts were 0.32 V off, where 0.25 was allowed and predicting no change gives 0.44. That supports a large change's direction, and not its size. The other quantities are unchecked. Measured with Dy alone, in other stacks: about −0.25 V from a 1 nm cap, of which an unknown share reached the interface (Van Elshocht et al., Journal of Vacuum Science and Technology B 27, 209, 2009). No measured shift was compared for Nb.", "limits": "There is no silicon channel, gate metal or fixed charge, and the layer was put at the interface by hand. The potentials have no explicit long-range electrostatics. PET-MAD's energies favour large dipoles more than r²SCAN's do, so it probably exaggerates differences between layers. The slab's free faces can set its gap. The melt's height is fixed by an assumed volume for each oxide, which the added thickness mostly repeats.", "note": "This is one small glass. Its step scatters from glass to glass by 0.6 to 1.2 V, depending on the layer, so only the mean of many is a prediction. A state's shares are as our DFT code divides it among the atoms, and another division would give other shares.", "caution": "Some of these results are doubtful; see the notes after them.", "zero_of_the_shifts": "The blank only adds HfO₂ to HfO₂, which should shift nothing, yet its vacuum step lies 0.26 ± 0.05 V from that of the stack with no layer, for an unknown cause. So the zero of these shifts is unsure by about that much, and those from the blank were mostly more negative than the measured ones.", "threshold_shift_of_all_cells_V": {"mean": -0.308, "standard_error": 0.074, "cells": 126, "mean_from_the_stack_with_no_layer": -0.041}, "r2SCAN": {"vacuum_step_hafnia_less_silica_eV": -1.508, "slab_gap_eV": 3.997, "highest_filled_state_shares": {"Si": 0.01, "O": 0.95, "Hf": 0.03, "Dy": 0.01, "Nb": 0.0}, "lowest_empty_state_shares": {"Si": 0.0, "O": 0.33, "Hf": 0.08, "Dy": 0.02, "Nb": 0.57}, "threshold_shift_V": 0.886, "largest_force_left_eV_per_angstrom": 0.11, "dopants": {"Dy": {"effective_coordination_number": 4.79, "oxygen_bond_angstrom": 2.213, "share_of_its_oxygens_on_Si": 0.32, "share_of_its_oxygens_on_Hf": 0.37}, "Nb": {"effective_coordination_number": 3.86, "oxygen_bond_angstrom": 1.87, "share_of_its_oxygens_on_Si": 0.12, "share_of_its_oxygens_on_Hf": 0.5}}, "Si_O_Si_bridges": 45, "oxygens_on_one_Si": 6, "O_O_bonds": 0}, "structure_from_the_learned_potentials": {"cell_angstrom": [10.5, 10.5, 30.0], "elements": "Si O O Si Si O O O O Si O O O Si O Si O Si O O O O Si O Si Si Si Si O O Si O O O Si Si Si Si O O O O Si O O O Si O O O O O O O O Si O O O O O O O O O Si O Si O Si O Si O O O Hf O O Hf O Hf Hf Hf O O Hf Hf O Hf O O O Hf O Hf O O O O O Hf Hf O O Hf O Hf O O O O O O Hf Hf O O Hf O O O O O Hf O Hf O O O Hf O Hf O O O Hf Hf O O Hf O O O O O Dy O O Nb O O O O O O O O Nb O O Nb Dy Dy O O Nb Dy O", "tags": "011110101110101011011100011100110011010010000101001111111101111000100001212211212121211222211211112122212211112111122122121122222212211212112121111111111111111111111111", "positions_angstrom": [[6.169, 8.598, 8.648], [10.016, 1.094, 12.706], [9.774, 3.18, 9.942], [8.775, 0.487, 11.824], [7.898, 5.294, 13.308], [3.147, 6.063, 6.888], [3.565, 5.203, 12.739], [7.966, 6.501, 6.145], [5.311, 8.367, 9.952], [7.985, 7.986, 12.236], [7.834, 4.799, 14.856], [3.481, 0.656, 8.308], [6.246, 5.15, 13.061], [1.668, 5.991, 7.579], [6.397, 8.217, 12.381], [1.436, 3.488, 6.279], [8.807, 9.361, 12.147], [2.856, 0.618, 13.224], [7.749, 8.847, 8.839], [1.64, 4.735, 14.476], [5.042, 1.19, 10.313], [1.596, 7.415, 11.668], [9.06, 3.06, 6.625], [9.16, 4.525, 7.27], [2.323, 1.757, 8.496], [10.029, 4.156, 11.227], [4.977, 4.939, 12.033], [0.873, 6.955, 10.32], [2.502, 4.258, 5.266], [5.231, 5.897, 5.488], [8.861, 7.88, 9.525], [8.696, 4.454, 12.169], [0.892, 1.212, 9.018], [1.892, 6.64, 9.058], [5.23, 7.71, 11.387], [0.348, 2.298, 13.405], [6.396, 6.218, 6.632], [2.486, 8.171, 12.764], [6.425, 4.864, 7.57], [9.197, 1.808, 7.658], [8.398, 6.849, 13.324], [5.918, 7.503, 7.488], [6.14, 3.351, 6.993], [2.119, 2.193, 6.944], [5.834, 2.175, 8.062], [2.982, 2.784, 9.607], [3.899, 4.96, 5.916], [10.165, 6.531, 15.954], [10.445, 3.09, 5.685], [4.702, 3.563, 6.244], [2.519, 7.245, 14.114], [3.01, 1.51, 11.877], [0.12, 5.56, 10.694], [0.558, 3.427, 12.266], [3.952, 8.241, 12.15], [3.954, 2.277, 10.833], [5.206, 6.134, 10.993], [9.086, 0.722, 10.205], [7.493, 2.953, 6.11], [4.111, 5.555, 15.232], [8.138, 7.22, 10.807], [10.389, 8.234, 9.975], [1.706, 1.523, 14.011], [9.209, 6.753, 8.476], [0.376, 6.528, 6.658], [5.028, 0.92, 8.727], [7.412, 1.094, 12.378], [9.854, 1.72, 9.141], [5.696, 10.062, 8.227], [9.309, 6.097, 7.028], [1.32, 4.409, 7.639], [2.878, 5.622, 14.132], [7.36, 10.107, 22.916], [3.891, 3.401, 19.178], [2.107, 2.372, 24.682], [5.611, 3.743, 23.206], [9.163, 6.211, 20.942], [7.134, 9.508, 14.86], [3.862, 6.327, 24.309], [3.999, 8.534, 18.968], [2.11, 3.742, 23.208], [5.57, 9.929, 19.384], [9.11, 8.993, 23.209], [5.641, 0.899, 20.893], [5.613, 5.182, 24.732], [7.33, 2.002, 20.691], [0.337, 7.468, 20.521], [7.359, 7.581, 22.725], [0.362, 6.328, 24.309], [0.357, 7.58, 22.724], [9.11, 7.623, 24.682], [5.495, 8.702, 21.093], [2.293, 9.88, 18.873], [5.612, 10.432, 24.732], [2.27, 4.658, 19.211], [3.962, 0.598, 19.087], [9.084, 3.505, 21.047], [7.335, 3.253, 19.11], [2.107, 7.622, 24.684], [9.223, 0.984, 20.499], [2.109, 8.992, 23.21], [7.362, 6.328, 24.308], [3.855, 7.58, 22.726], [7.251, 8.66, 19.281], [0.36, 1.079, 24.306], [0.36, 10.106, 22.918], [0.384, 2.237, 20.652], [5.596, 6.145, 20.88], [2.14, 8.679, 20.967], [10.393, 6.38, 18.76], [0.356, 2.33, 22.722], [7.382, 5.829, 19.115], [2.11, 5.172, 17.319], [9.146, 4.843, 19.369], [7.351, 7.219, 20.676], [9.11, 10.431, 24.732], [3.854, 2.33, 22.723], [5.664, 4.661, 19.374], [0.362, 4.857, 22.919], [2.111, 10.431, 24.733], [2.028, 6.179, 20.537], [5.608, 2.373, 24.678], [4.056, 5.937, 18.963], [3.848, 7.32, 20.616], [2.113, 5.18, 24.734], [3.861, 1.079, 24.307], [9.108, 2.373, 24.678], [3.861, 4.856, 22.919], [5.608, 7.623, 24.68], [9.111, 3.744, 23.206], [5.678, 3.435, 21.056], [7.361, 1.08, 24.305], [3.86, 10.106, 22.919], [8.738, 8.72, 17.318], [0.462, 3.616, 19.158], [5.61, 8.994, 23.208], [3.788, 1.976, 20.581], [7.356, 2.332, 22.722], [2.152, 3.389, 21.107], [8.906, 9.877, 19.21], [9.112, 5.182, 24.732], [9.12, 8.763, 21.012], [7.361, 4.859, 22.916], [5.809, 4.396, 17.239], [6.012, 7.028, 16.239], [0.496, 0.721, 15.901], [1.973, 8.138, 17.412], [4.214, 0.432, 13.994], [6.956, 8.631, 16.422], [2.053, 9.701, 13.018], [4.876, 3.483, 11.388], [1.865, 0.512, 17.388], [7.251, 0.745, 18.892], [1.85, 0.926, 20.323], [9.532, 0.936, 17.66], [0.27, 9.05, 19.026], [0.21, 9.168, 15.586], [5.914, 4.668, 15.445], [9.049, 3.816, 17.393], [5.739, 9.678, 17.265], [8.112, 2.174, 17.54], [6.261, 0.981, 14.166], [0.329, 4.53, 16.116], [10.23, 2.675, 14.86], [5.463, 3.12, 14.711], [0.096, 7.964, 16.943], [3.708, 6.887, 17.044], [7.311, 1.775, 16.021]]}, "structure_after_r2SCAN": {"cell_angstrom": [10.5, 10.5, 30.0], "elements": "Si O O Si Si O O O O Si O O O Si O Si O Si O O O O Si O Si Si Si Si O O Si O O O Si Si Si Si O O O O Si O O O Si O O O O O O O O Si O O O O O O O O O Si O Si O Si O Si O O O Hf O O Hf O Hf Hf Hf O O Hf Hf O Hf O O O Hf O Hf O O O O O Hf Hf O O Hf O Hf O O O O O O Hf Hf O O Hf O O O O O Hf O Hf O O O Hf O Hf O O O Hf Hf O O Hf O O O O O Dy O O Nb O O O O O O O O Nb O O Nb Dy Dy O O Nb Dy O", "tags": "011110101110101011011100011100110011010010000101001111111101111000100001212211212121211222211211112122212211112111122122121122222212211212112121111111111111111111111111", "positions_angstrom": [[6.169, 8.598, 8.648], [10.053, 1.041, 12.708], [9.774, 3.174, 9.941], [8.801, 0.452, 11.828], [7.887, 5.257, 13.304], [3.147, 6.063, 6.888], [3.56, 5.174, 12.729], [7.966, 6.501, 6.145], [5.306, 8.347, 9.946], [7.987, 7.959, 12.232], [7.845, 4.742, 14.846], [3.481, 0.656, 8.308], [6.234, 5.103, 13.078], [1.668, 5.991, 7.579], [6.4, 8.204, 12.366], [1.436, 3.488, 6.279], [8.826, 9.325, 12.151], [2.875, 0.574, 13.215], [7.749, 8.847, 8.839], [1.663, 4.688, 14.502], [5.05, 1.178, 10.311], [1.587, 7.387, 11.677], [9.06, 3.06, 6.625], [9.16, 4.525, 7.27], [2.323, 1.757, 8.496], [10.025, 4.138, 11.234], [4.975, 4.913, 12.033], [0.869, 6.939, 10.323], [2.502, 4.258, 5.266], [5.231, 5.897, 5.488], [8.859, 7.877, 9.525], [8.68, 4.429, 12.157], [0.892, 1.212, 9.018], [1.892, 6.64, 9.058], [5.234, 7.685, 11.378], [0.364, 2.252, 13.418], [6.396, 6.218, 6.632], [2.49, 8.126, 12.772], [6.425, 4.864, 7.57], [9.197, 1.808, 7.658], [8.379, 6.813, 13.319], [5.918, 7.503, 7.488], [6.14, 3.351, 6.993], [2.119, 2.193, 6.944], [5.834, 2.175, 8.062], [2.988, 2.776, 9.612], [3.899, 4.96, 5.916], [10.201, 6.41, 15.983], [10.445, 3.09, 5.685], [4.702, 3.563, 6.244], [2.535, 7.194, 14.115], [3.01, 1.454, 11.858], [0.12, 5.54, 10.698], [0.537, 3.4, 12.287], [3.951, 8.197, 12.144], [3.954, 2.251, 10.837], [5.227, 6.104, 10.994], [9.097, 0.71, 10.211], [7.493, 2.953, 6.11], [4.144, 5.479, 15.219], [8.134, 7.202, 10.798], [10.386, 8.222, 9.983], [1.74, 1.489, 14.01], [9.209, 6.753, 8.476], [0.376, 6.528, 6.658], [5.028, 0.92, 8.727], [7.443, 1.044, 12.41], [9.854, 1.72, 9.141], [5.696, 10.062, 8.227], [9.309, 6.097, 7.028], [1.32, 4.409, 7.639], [2.896, 5.577, 14.137], [7.418, 9.913, 22.942], [3.951, 3.213, 19.206], [2.164, 2.177, 24.708], [5.668, 3.549, 23.233], [9.226, 6.039, 20.977], [7.123, 9.38, 14.886], [3.92, 6.132, 24.335], [4.065, 8.349, 18.987], [2.168, 3.547, 23.235], [5.63, 9.758, 19.41], [9.167, 8.799, 23.235], [5.708, 0.725, 20.912], [5.671, 4.987, 24.759], [7.382, 1.836, 20.709], [0.392, 7.294, 20.544], [7.417, 7.387, 22.751], [0.42, 6.134, 24.335], [0.415, 7.386, 22.751], [9.168, 7.428, 24.708], [5.562, 8.519, 21.116], [2.356, 9.7, 18.884], [5.67, 10.237, 24.758], [2.333, 4.477, 19.25], [4.009, 0.41, 19.136], [9.131, 3.332, 21.069], [7.364, 3.079, 19.116], [2.165, 7.427, 24.71], [9.285, 0.821, 20.514], [2.167, 8.798, 23.237], [7.42, 6.134, 24.334], [3.913, 7.386, 22.752], [7.311, 8.482, 19.283], [0.418, 0.884, 24.333], [0.418, 9.912, 22.945], [0.436, 2.065, 20.677], [5.653, 5.97, 20.906], [2.198, 8.502, 20.993], [10.445, 6.221, 18.784], [0.414, 2.136, 22.749], [7.441, 5.655, 19.155], [2.182, 4.998, 17.356], [9.209, 4.687, 19.401], [7.404, 7.05, 20.697], [9.168, 10.237, 24.759], [3.912, 2.136, 22.749], [5.718, 4.495, 19.402], [0.42, 4.663, 22.946], [2.169, 10.236, 24.759], [2.069, 6.004, 20.568], [5.665, 2.179, 24.704], [4.088, 5.754, 19.026], [3.9, 7.147, 20.645], [2.171, 4.986, 24.76], [3.918, 0.885, 24.333], [9.165, 2.179, 24.704], [3.918, 4.662, 22.945], [5.666, 7.428, 24.707], [9.168, 3.55, 23.233], [5.738, 3.26, 21.084], [7.419, 0.885, 24.332], [3.917, 9.912, 22.945], [8.802, 8.615, 17.325], [0.513, 3.453, 19.186], [5.668, 8.8, 23.234], [3.843, 1.796, 20.607], [7.414, 2.138, 22.748], [2.21, 3.208, 21.131], [8.968, 9.709, 19.236], [9.169, 4.987, 24.759], [9.168, 8.591, 21.03], [7.419, 4.664, 22.943], [5.812, 4.31, 17.256], [6.045, 6.922, 16.297], [0.569, 0.612, 15.899], [2.034, 7.974, 17.427], [4.231, 0.38, 13.987], [6.996, 8.518, 16.459], [2.065, 9.657, 13.042], [4.871, 3.452, 11.404], [1.928, 0.323, 17.392], [7.329, 0.58, 18.911], [1.886, 0.756, 20.326], [9.618, 0.796, 17.671], [0.328, 8.882, 19.047], [0.276, 9.057, 15.591], [5.942, 4.578, 15.454], [9.092, 3.673, 17.42], [5.785, 9.568, 17.304], [8.179, 2.014, 17.56], [6.285, 0.883, 14.189], [0.386, 4.417, 16.166], [10.261, 2.6, 14.888], [5.527, 3.018, 14.734], [0.151, 7.852, 16.946], [3.77, 6.709, 17.104], [7.373, 1.617, 16.042]]}, "notes_on_the_results": {"known_limit": "Where our DFT code holds a lanthanide's 4f shell in the core, it uses pslibrary's PAW files with an added f projector. That projector was set by agreement with VASP, so a repeat in VASP isn't wholly independent. "}, "run_times": ["melt and quench of 2 cells with the learned potential PET-MAD, 64 runs (168 atoms): 1,987 to 5,715 s each on 4 vCPUs (AMD EPYC, Intel Xeon).", "r²SCAN relaxation in our DFT code, 127 runs (168 atoms): 121 to 622 s each on 16 vCPUs (AMD EPYC, Intel Xeon).", "HSE06 single point in our DFT code, 4 runs (168 atoms): 424 to 1,151 s each on 16 vCPUs (AMD EPYC, Intel Xeon)."]}